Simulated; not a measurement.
{"formula": "La8CoRh2Au", "space_group": "P2/m", "property": "plasma frequency and Fermi velocity", "method": {"name": "r²SCAN", "program": "The DFT code and BoltzTraP2 26.3.1", "known_error": "In our tests on 28 metals, its plasma frequencies missed the measured ones by 13% in the median and were mostly too high, most of all in the magnets Fe and FeSn, at 1.7 and 2.6 times the measured."}, "notes": ["BoltzTraP2 interpolated the bands from 3143 irreducible k-points. The sums over the Fermi surface are at 300 K, without spin–orbit coupling. The plasma frequency is Drude's, unscreened. All electrons are taken to have one mean free path λ, which isn't calculated. Correlations that make electrons heavier are left out.", "The remaining notes are on the crystal's structure and ground state.", "r²SCAN puts the magnetic metals Cr, Fe and Co too low in energy beside many of their compounds, so one that has been made can seem unstable, most of all where that element is among its competing phases."], "structure": {"cell": {"a": 6.18, "b": 8.87, "c": 6.95, "beta": 93.14}, "sites": [["La", "2m", 0.3821, 0, 0.7407], ["La", "2n", 0.4042, 0.5, 0.7349], ["La", "4o", 0.1015, 0.2245, 0.2473], ["Co", "1a", 0, 0, 0], ["Rh", "2l", 0.5, 0.2509, 0.5], ["Au", "1b", 0, 0.5, 0]], "relaxed_in": "r²SCAN", "starting_structure": "a calculated one from the Alexandria database"}, "values": {"plasma_frequency_eV": 2.01, "rms_fermi_velocity_1e5_m_per_s": 2.6, "resistivity_times_mean_free_path_1e-16_ohm_m2": 34.5, "lowest_plasma_frequency_eV": 1.71, "highest_plasma_frequency_eV": 2.35, "resistivity_times_mean_free_path_along_best_axis_1e-16_ohm_m2": 27.2, "resistivity_times_mean_free_path_along_worst_axis_1e-16_ohm_m2": 46.5}, "ground_state": {"method": "r²SCAN", "program": "dft", "energy_above_hull_meV_per_atom": 84, "magnetic_order": "none"}, "notes_on_the_results": {"notes": ["The plasma frequency is 2.35 eV at 8° from a, 1.94 at 8° from the normal to the ab plane and 1.71 along b, with a root mean square of 2.01. On their own k-mesh, these sums have 0.73 states per eV and atom at the Fermi level.", "The resistivity times λ is 27.2 × 10⁻¹⁶ Ω m² at 4° from a, 35.0 at 4° from the normal to the ab plane and 46.5 along b, with a harmonic mean of 34.5."]}, "run_times": {"this_property": ["r²SCAN single point with band energies, 11 runs (12 atoms, 120 k-points): from 28 s (bands at 65 k-points) to 73 s (bands at 1,161 k-points) on 16 vCPUs, summing to 8.3 min.", "BoltzTraP2, band interpolation and Boltzmann transport, 5 runs (12 atoms, 8 bands): from 3 s (65 irreducible k-points) to 75 s (3,143 irreducible k-points) on 4 vCPUs (AMD EPYC), summing to 92 s.", "Together these used 2.3 vCPU-hours."]}}